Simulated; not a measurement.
{"formula": "CoAl", "space_group": "Pm-3m", "property": "the elastic constants, and the bulk, shear and Young's moduli, in a hybrid", "method": {"name": "small strains in a hybrid, starting from the crystal as relaxed in r²SCANh", "program": "dft", "run_in": "r²SCANh", "in_general": "The crystal is strained slightly along each independent direction, in the hybrid that relaxed it and its own magnetic order. Each cell's atoms are relaxed on a coarse k-mesh, and r²SCAN's change of stress on a fine one corrects for that, except in a magnetic or correlated insulator, or where a strain nearly closes r²SCAN's gap. The moduli are Hill's means at 0 K. The DFT code relaxes the crystal and each strained cell's atoms, and gives the stresses. Our own scripts combine them and fit the constants.", "caveats": ["Those differ slightly, which adds to the error of any difference between the runs, and can by itself fail a check."]}, "caution": "Some of these results are doubtful; see the notes after them.", "values": {"bulk_modulus_in_GPa": 140, "shear_modulus_in_GPa": 138, "Young's_modulus_in_GPa": 312}, "structure": {"cell": {"a": 2.85}, "sites": [["Co", "1a", 0, 0, 0], ["Al", "1b", 0.5, 0.5, 0.5]], "relaxed_in": "r²SCANh", "starting_structure": "a calculated one from the Open Quantum Materials Database"}, "notes_on_the_results": {"notes": ["The DFT code strained the relaxed crystal in r²SCANh. Its largest moment is 1.11 μB. Its stresses are corrected for a coarse k-mesh by runs of r²SCAN. r²SCAN has next to no gap there, so that correction is rough. With unscreened exchange a metal's shear constants may be further off. HSE06 is poor for d metals. In a magnetic alloy or element, r²SCANh has several states of the d orbitals, and one of lower symmetry may lie below this one. In our tests in HSE06 one did in four of eight such metals, by 0.04 to 0.21 eV per atom.", "Elastic constants in GPa (atoms relaxed under strains of about 2%, averaged over magnetic domains): C₁₁ = 292, C₁₂ = 63.7, C₄₄ = 157.", "A polycrystal, by Hill's mean: bulk modulus 140 GPa, shear modulus 138 GPa, Young's modulus 312 GPa, Poisson's ratio 0.13.", "With 1,053 k-points on the coarse mesh in place of 512, the bulk and shear moduli are 138 and 135 GPa, and single strains' stiffnesses move by up to 5%.", "Held at the hybrid's lattice and not its own, and with its atoms relaxed, r²SCAN gives a bulk modulus of 163 GPa and a shear modulus of 131 GPa."], "on_the_method": {"caveats": ["The DFT code strained the relaxed crystal in r²SCANh. Its largest moment is 1.11 μB. Its stresses are corrected for a coarse k-mesh by runs of r²SCAN.", "With 1,053 k-points on the coarse mesh in place of 512, the bulk and shear moduli are 138 and 135 GPa, and single strains' stiffnesses move by up to 5%.", "r²SCAN has next to no gap there, so that correction is rough. With unscreened exchange a metal's shear constants may be further off. HSE06 is poor for d metals. In a magnetic alloy or element, r²SCANh has several states of the d orbitals, and one of lower symmetry may lie below this one. In our tests in HSE06 one did in four of eight such metals, by 0.04 to 0.21 eV per atom."]}}, "run_times": {"this_calculation": ["r²SCAN relaxation in a fixed cell for the elastic constants, 10 runs (4 atoms, 9,025 k-points, spin-polarised, 1 step): 9 to 41 s each on 16 vCPUs, summing to 4.8 min.", "r²SCANh relaxation in a fixed cell for the elastic constants, 5 runs (4 atoms, 512 k-points, spin-polarised, 1 step): 81 s to 3.3 min each on 16 vCPUs, summing to 10 min.", "r²SCAN single point for the elastic constants, 18 runs (4 atoms, spin-polarised): from 4 s (512 k-points) to 24 s (1,053 k-points) on 4 vCPUs (AMD EPYC), summing to 3.0 min.", "r²SCAN single point for the elastic constants, 10 runs (4 atoms, 9,025 k-points, spin-polarised): 7 to 39 s each on 16 vCPUs, summing to 3.8 min.", "r²SCANh single point for the elastic constants, 4 runs (4 atoms, 1,053 k-points, spin-polarised): 2.0 to 4.7 min each on 16 vCPUs, summing to 12 min.", "Together these used 8.6 vCPU-hours."]}}